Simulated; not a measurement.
{"formula": "Sr2CoO2Cl2", "space_group": "I4/mmm", "property": "effective masses", "method": {"name": "r²SCAN+U without spin–orbit coupling or phonons, as the bare bands' conductivity masses, averaged over each edge's carriers at 300 K", "program": "The DFT code and BoltzTraP2 26.3.1"}, "notes": ["A carrier's mass is the harmonic mean over directions.", "The distance to the next band is the least at one k-point, among the states within 0.1 eV of the edge.", "The moments are held in their order, which a real crystal may have lost at 300 K. Another order, even of nearly the same energy, can halve or double a heavy mass.", "Values are capped at 50 mₑ. A heavier mass is only rough, and the interpolation's noise can make it far too light.", "These masses can depend strongly on the U, and with the same U two codes differed by a quarter in one of our tests. Real carriers in such a crystal may hop as small polarons, which are left out.", "The remaining notes are on the crystal's structure and ground state.", "In our tests on oxides, the gap in r²SCAN with a U missed measured ones by 0.5 eV on average, and was about as often too wide as too narrow.", "r²SCAN+U can choose the wrong magnetic order, or give one to a crystal that really has none."], "caution": "Some of these results are doubtful; see the notes after them.", "values": {"electron_mass_mₑ": 7.5, "electron_masses_by_direction_mₑ": {"in the ab plane": 5.0, "along c": "over 50"}, "electron_density_of_states_mass_mₑ": 8.6, "effective_density_of_conduction_states_at_300_K_per_cm3": 6.3e+20, "distance_to_the_next_conduction_band_of_its_spin_eV": 0.71, "hole_mass_mₑ": 0.89, "hole_masses_by_direction_mₑ": {"in the ab plane": 0.59, "along c": "over 50"}, "hole_density_of_states_mass_mₑ": 3.2, "effective_density_of_valence_states_at_300_K_per_cm3": 1.4e+20, "distance_to_the_next_valence_band_of_its_spin_eV": 0.38}, "structure": {"cell": {"a": 4.057, "c": 15.214}, "sites": [["Sr", "4e", 0, 0, 0.3927], ["Co", "2a", 0, 0, 0], ["O", "4c", 0, 0.5, 0], ["Cl", "4e", 0, 0, 0.1799]], "relaxed_in": "r²SCAN+U (U = 2.3 eV on Co)", "starting_structure": "a calculated one from the Materials Project"}, "ground_state": {"method": "r²SCAN+U", "program": "dft", "energy_above_hull_meV_per_atom": 0, "magnetic_order": "antiferromagnetic"}, "notes_on_the_results": {"notes": ["Electrons: 5.03 mₑ in the ab plane and 4900 along c, with a harmonic mean of 7.55. Their density-of-states mass, with all bands and valleys, is 8.58 mₑ. At the edge's own wavevector, the next band of its spin lies 0.71 eV higher. Among the states within 0.1 eV of the edge, that vertical distance is no smaller.", "Holes: 0.59 mₑ in the ab plane and 730 along c, with a harmonic mean of 0.89. Their density-of-states mass, with all bands and valleys, is 3.19 mₑ. At the edge's own wavevector, the next band of its spin lies 0.54 eV lower. Among the states within 0.1 eV of the edge, that vertical distance falls to about 0.38 eV.", "The magnetic cell is twice as large as the crystal's primitive cell. That folds the bands, so the next band can be the same one, brought from another wavevector."], "on_the_method": {"known_error": "We have no test on magnets or on bands as narrow as its electrons', whose masses depend strongly on the functional and the U, and whose real carriers often hop as small polarons."}}, "run_times": {"this_property": ["r²SCAN+U single point with band energies, 6 runs (14 atoms, 160 k-points, spin-polarised): from 8 s (bands at 42 k-points) to 29 s (bands at 320 k-points) on 16 vCPUs (AMD EPYC), summing to 2.3 min.", "BoltzTraP2, band interpolation and Boltzmann transport (14 atoms, 10 bands, 771 irreducible k-points): 20 s on 4 vCPUs (AMD EPYC).", "Together these used 38 vCPU-minutes."]}}